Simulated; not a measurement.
{"formula": "VWMo14", "space_group": "Cmmm", "property": "relaxed structure and formation energy", "method": {"name": "r²SCAN", "program": "dft", "known_error": "On alloys and other crystals with few anions or none in our tests, it missed measured formation enthalpies by 0.05 eV per atom and volumes by 1.5% on average. Its competing phases and elements may have used any of our builds. Put on one zero, their energies agreed within 0.13 meV per atom in nine of ten, but about one magnetic run in fifty ended in another state."}, "notes": ["A learned potential took the relaxation's first steps, and DFT finished it. No distortion of lower symmetry was looked for, except any that an order of spins or orbitals brings, so the crystal may be unstable against one.", "The values with spin–orbit coupling rest on a further run, with no atom moved. All the others leave it out.", "The hull is built from a list of measured and predicted phases of these elements, in the same method. Most of those were relaxed by a learned potential and then loosely by DFT, which in a few left the potential's cell as it was.", "In our tests the cohesive energies of 22 transition metals missed by 0.4 eV per atom on average, and a compound carries its elements' errors in proportion.", "The states at the Fermi level are averaged over about 0.1 eV.", "A label such as Mo1 counts that element's sites, in the structure's order.", "The formation energy is relative to bcc V, bcc W and bcc Mo.", "Our list of phases has no other structure of this formula, so none was compared."], "values": {"formation_energy_eV_per_atom": -0.032, "energy_above_hull_meV_per_atom": 0, "cohesive_energy_eV_per_atom": 5.75, "band_gap_eV": 0.0, "states_at_fermi_level_per_eV_per_atom": 0.5, "unenhanced_sommerfeld_coefficient_mJ_per_K2_per_mol_of_atoms": 1.18, "density_g_per_cm3": 10.56, "volume_Å3_per_atom": 15.5, "magnetic_order": "none", "formation_energy_with_spin_orbit_eV_per_atom": -0.03, "band_gap_with_spin_orbit_eV": 0.0, "states_at_fermi_level_with_spin_orbit_per_eV_per_atom": 0.5, "dimensions_of_bonding": 3, "is_polar": false, "nearest_neighbours_Å": {"V–Mo": 2.7, "Mo–Mo": 2.71, "W–Mo": 2.72}, "neighbours": {"V": "12 Mo (4 at 2.70, 4 at 2.72 and 4 at 3.13 Å) and 2 W at 3.14 Å", "W": "12 Mo (8 at 2.72 and 4 at 3.14 Å) and 2 V at 3.14 Å", "Mo1, Mo2 and Mo4": "14 Mo (8 at 2.72 to 2.74 and 6 at 3.14 to 3.15 Å)", "Mo3": "10 Mo (4 at 2.71, 4 at 3.13 and 2 at 3.14 Å), 2 V at 2.72 Å and 2 W at 2.72 Å", "Mo5": "12 Mo (8 at 2.71 to 2.73 and 4 at 3.14 to 3.15 Å), 1 V at 3.13 Å and 1 W at 3.14 Å", "Mo6": "1 V at 2.70 Å, 12 Mo (6 at 2.71 to 2.74 and 6 at 3.12 to 3.16 Å) and 1 W at 2.72 Å"}, "lowest_mixture_of_other_formulas": [{"formula": "VMo11", "space_group": "Immm", "share_of_atoms": 0.6, "formation_energy_eV_per_atom": -0.041, "structure_is_by_analogy": true}, {"formula": "Mo", "share_of_atoms": 0.25}, {"formula": "VW5Mo6", "space_group": "Immm", "share_of_atoms": 0.15, "formation_energy_eV_per_atom": -0.048, "structure_is_from": "Alexandria"}], "energy_above_that_mixture_meV_per_atom": 0}, "structure": {"cell": {"a": 6.283, "b": 8.886, "c": 8.886}, "sites": [["V", "2a", 0, 0, 0], ["W", "2b", 0.5, 0, 0], ["Mo", "2c", 0.5, 0, 0.5], ["Mo", "2d", 0, 0, 0.5], ["Mo", "4e", 0.25, 0.25, 0], ["Mo", "4f", 0.25, 0.25, 0.5], ["Mo", "8n", 0, 0.2494, 0.2486], ["Mo", "8o", 0.2486, 0, 0.2485]], "relaxed_in": "r²SCAN", "before_relaxation": {"source": "a calculated one from the Alexandria database", "space_group": "Cmmm", "cell": {"a": 6.313, "b": 8.92, "c": 8.942}, "sites": [["V", "2a", 0, 0, 0], ["W", "2b", 0.5, 0, 0], ["Mo", "2c", 0.5, 0, 0.5], ["Mo", "2d", 0, 0, 0.5], ["Mo", "4e", 0.25, 0.25, 0], ["Mo", "4f", 0.25, 0.25, 0.5], ["Mo", "8n", 0, 0.2494, 0.2488], ["Mo", "8o", 0.2483, 0, 0.2482]]}}, "notes_on_the_results": {"notes": ["The relaxed crystal is itself among the listed phases, one from Alexandria.", "No lower state came from starting with parallel or opposed spins."]}, "run_times": {"relaxation_and_ground_state": ["The learned potential PET-OMat, first guess at the structure, which DFT may not use (16 atoms): 9 s on 4 vCPUs (AMD EPYC).", "r²SCAN single point, 3 runs (16 atoms): from 16 s (128 k-points, light settings) to 19 s (48 k-points, spin-polarised) on 4 vCPUs, summing to 53 s.", "r²SCAN single point, 8 runs: from 9 s (16 atoms, 144 k-points, spin-polarised, light settings) to 37 s (32 atoms, 64 k-points, spin-polarised, light settings) on 16 vCPUs, summing to 2.8 min.", "r²SCAN relaxation, 2 runs (16 atoms): 12 s (144 k-points, 5 steps) and 27 s (864 k-points, 4 steps) on 16 vCPUs (AMD EPYC).", "r²SCAN single point with band energies (16 atoms, 245 k-points, bands at 154 k-points): 20 s on 16 vCPUs (AMD EPYC).", "r²SCAN single point with density of states (16 atoms, 108 k-points, 864-point k-mesh for the density of states): 17 s on 16 vCPUs (Intel Xeon).", "r²SCAN+SOC single point with density of states (16 atoms, 108 k-points, 864-point k-mesh for the density of states): 48 s on 16 vCPUs (AMD EPYC).", "Together these used 81 vCPU-minutes."]}}